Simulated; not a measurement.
{"series": "Ions by the loss of F from TiF2X, in the gas", "what_changes": "the ligand X", "about": "These values are gathered from the members' own records, and the series may have further members that aren't given here. A pair of members is compared in the methods that have both. The methods disagree on it if two put it in opposite orders, each by more than any stated margin, and it's otherwise too close to tell if one is within that margin. Signs are counted likewise. A percentage is null where the mean size is within the margin. Agreement between methods doesn't show that they're right.", "quantities": [{"quantity": "the threshold at 0 K of dissociative attachment, with the electron on what is lost, in eV", "methods_and_checks": ["A threshold is the least energy that an electron has to bring for the parts at rest, with no barrier or resonance calculated, and a negative one means that the step gives out energy. Single points in PySCF, in a triple-zeta basis with diffuse functions (quadruple zeta for CCSD(T)), on ωB97X-D3(BJ) structures, with a shared spin–orbit shift and, unless the value is vertical, zero-point energy. A member may never have been made. Each ion has the lowest form that any start reached. Other isomers weren't searched for, and may lie lower. Thresholds of attachment aren't checked against measurements."], "members": [{"member": "e⁻ + TiCpF2 → TiCpF + F⁻ (X = Cp)", "ωB97M-V": 2.77, "PBE0-D3(BJ)": 2.79, "r²SCAN-D4": 2.98, "B2GP-PLYP-D3(BJ)": 2.78, "CCSD(T)": 2.92}, {"member": "e⁻ + TiHF2 → TiHF + F⁻ (X = H)", "ωB97M-V": 2.99, "PBE0-D3(BJ)": 3.02, "r²SCAN-D4": 3.18, "B2GP-PLYP-D3(BJ)": 3.02, "CCSD(T)": 3.2}, {"member": "e⁻ + TiMeF2 → TiMeF + F⁻ (X = Me)", "ωB97M-V": 3.07, "PBE0-D3(BJ)": 3.09, "r²SCAN-D4": 3.24, "B2GP-PLYP-D3(BJ)": 3.1, "CCSD(T)": 3.26}, {"member": "e⁻ + TiF3 → TiF2 + F⁻ (X = F)", "ωB97M-V": 2.95, "PBE0-D3(BJ)": 2.99, "r²SCAN-D4": 3.17, "B2GP-PLYP-D3(BJ)": 2.96, "CCSD(T)": 3.13}, {"member": "e⁻ + TiF2Cl → TiFCl + F⁻ (X = Cl)", "ωB97M-V": 2.84, "PBE0-D3(BJ)": 2.9, "r²SCAN-D4": 3.1, "B2GP-PLYP-D3(BJ)": 2.86, "CCSD(T)": 3.04}, {"member": "e⁻ + TiF2(NH2) → TiF(NH2) + F⁻ (X = NH2, amido)", "ωB97M-V": 3.13, "PBE0-D3(BJ)": 3.15, "r²SCAN-D4": 3.31, "B2GP-PLYP-D3(BJ)": 3.13, "CCSD(T)": 3.3}, {"member": "e⁻ + TiF2(NMe2) → TiF(NMe2) + F⁻ (X = NMe2, dimethylamido)", "ωB97M-V": 3.2, "PBE0-D3(BJ)": 3.19, "r²SCAN-D4": 3.33, "B2GP-PLYP-D3(BJ)": 3.21, "CCSD(T)": 3.36}, {"member": "e⁻ + TiF2(OH) → TiF(OH) + F⁻ (X = OH, hydroxo)", "ωB97M-V": 2.99, "PBE0-D3(BJ)": 3.01, "r²SCAN-D4": 3.18, "B2GP-PLYP-D3(BJ)": 2.97, "CCSD(T)": 3.14}], "agreement": {"margin": 0.05, "all methods": {"on_each_member's_sign": {"agree": 8, "disagree": 0}, "on_each_pair's_order": {"agree": 23, "disagree": 0, "too_close_to_tell": 5}}, "PBE0-D3(BJ) against ωB97M-V": {"on_each_member's_sign": {"agree": 8, "disagree": 0}, "on_each_pair's_order": {"agree": 24, "disagree": 0, "too_close_to_tell": 4}, "mean_difference": 0.025, "mean_absolute_difference_as_percent_of_the_mean_size": 0.9, "mean_absolute_difference_in_changes_between_members_as_percent_of_their_mean_size": 12.9}, "r²SCAN-D4 against ωB97M-V": {"on_each_member's_sign": {"agree": 8, "disagree": 0}, "on_each_pair's_order": {"agree": 24, "disagree": 0, "too_close_to_tell": 4}, "mean_difference": 0.194, "mean_absolute_difference_as_percent_of_the_mean_size": 6.5, "mean_absolute_difference_in_changes_between_members_as_percent_of_their_mean_size": 25.9}, "B2GP-PLYP-D3(BJ) against ωB97M-V": {"on_each_member's_sign": {"agree": 8, "disagree": 0}, "on_each_pair's_order": {"agree": 24, "disagree": 0, "too_close_to_tell": 4}, "mean_difference": 0.0112, "mean_absolute_difference_as_percent_of_the_mean_size": 0.5, "mean_absolute_difference_in_changes_between_members_as_percent_of_their_mean_size": 11.0}, "CCSD(T) against ωB97M-V": {"on_each_member's_sign": {"agree": 8, "disagree": 0}, "on_each_pair's_order": {"agree": 24, "disagree": 0, "too_close_to_tell": 4}, "mean_difference": 0.176, "mean_absolute_difference_as_percent_of_the_mean_size": 5.9, "mean_absolute_difference_in_changes_between_members_as_percent_of_their_mean_size": 16.0}}}, {"quantity": "the threshold at 0 K of dissociative ionisation, in eV", "methods_and_checks": ["A threshold is the least energy that an electron has to bring for the parts at rest, with no barrier or resonance calculated, and a negative one means that the step gives out energy. Single points in PySCF, in a triple-zeta basis with diffuse functions (quadruple zeta for CCSD(T)), on ωB97X-D3(BJ) structures, with a shared spin–orbit shift and, unless the value is vertical, zero-point energy. A member may never have been made. Each ion has the lowest form that any start reached. Other isomers weren't searched for, and may lie lower. The check that follows covers only the members that are marked as within it. On 16 measured thresholds of dissociative ionisation (of halomethanes, three hydrides and three carbonyls), ωB97M-V is off by a mean of 0.25 eV (2.1%), which passes the limit of 3% that was set beforehand, as do its trends."], "members": [{"member": "e⁻ + TiCpF2 → TiCpF⁺ + F + 2 e⁻ (X = Cp)", "ωB97M-V": 12.53, "PBE0-D3(BJ)": 12.42, "r²SCAN-D4": 12.69, "B2GP-PLYP-D3(BJ)": 12.55, "CCSD(T)": 12.72}, {"member": "e⁻ + TiHF2 → TiHF⁺ + F + 2 e⁻ (X = H)", "ωB97M-V": 13.94, "PBE0-D3(BJ)": 13.89, "r²SCAN-D4": 14.11, "B2GP-PLYP-D3(BJ)": 14.02, "CCSD(T)": 14.16}, {"member": "e⁻ + TiMeF2 → TiMeF⁺ + F + 2 e⁻ (X = Me)", "ωB97M-V": 13.59, "PBE0-D3(BJ)": 13.52, "r²SCAN-D4": 13.73, "B2GP-PLYP-D3(BJ)": 13.69, "CCSD(T)": 13.86}, {"member": "e⁻ + TiF3 → TiF2⁺ + F + 2 e⁻ (X = F)", "ωB97M-V": 14.13, "PBE0-D3(BJ)": 14.1, "r²SCAN-D4": 14.33, "B2GP-PLYP-D3(BJ)": 14.2, "CCSD(T)": 14.35}, {"member": "e⁻ + TiF2Cl → TiFCl⁺ + F + 2 e⁻ (X = Cl)", "note": "In PBE0-D3(BJ) and r²SCAN-D4, TiFCl⁺ slid away from the electronic state that it started in.", "ωB97M-V": 14.15, "PBE0-D3(BJ)": 14.07, "r²SCAN-D4": 14.27, "B2GP-PLYP-D3(BJ)": 14.2, "CCSD(T)": 14.36}, {"member": "e⁻ + TiF2(NH2) → TiF(NH2)⁺ + F + 2 e⁻ (X = NH2, amido)", "ωB97M-V": 13.45, "PBE0-D3(BJ)": 13.38, "r²SCAN-D4": 13.61, "B2GP-PLYP-D3(BJ)": 13.5, "CCSD(T)": 13.68}, {"member": "e⁻ + TiF2(NMe2) → TiF(NMe2)⁺ + F + 2 e⁻ (X = NMe2, dimethylamido)", "ωB97M-V": 13.03, "PBE0-D3(BJ)": 12.93, "r²SCAN-D4": 13.17, "B2GP-PLYP-D3(BJ)": 13.04, "CCSD(T)": 13.23}, {"member": "e⁻ + TiF2(OH) → TiF(OH)⁺ + F + 2 e⁻ (X = OH, hydroxo)", "ωB97M-V": 13.58, "PBE0-D3(BJ)": 13.53, "r²SCAN-D4": 13.76, "B2GP-PLYP-D3(BJ)": 13.63, "CCSD(T)": 13.8}], "agreement": {"margin": 0.05, "all methods": {"on_each_member's_sign": {"agree": 8, "disagree": 0}, "on_each_pair's_order": {"agree": 26, "disagree": 0, "too_close_to_tell": 2}}, "PBE0-D3(BJ) against ωB97M-V": {"on_each_member's_sign": {"agree": 8, "disagree": 0}, "on_each_pair's_order": {"agree": 26, "disagree": 0, "too_close_to_tell": 2}, "mean_difference": -0.07, "mean_absolute_difference_as_percent_of_the_mean_size": 0.5, "mean_absolute_difference_in_changes_between_members_as_percent_of_their_mean_size": 4.9}, "r²SCAN-D4 against ωB97M-V": {"on_each_member's_sign": {"agree": 8, "disagree": 0}, "on_each_pair's_order": {"agree": 26, "disagree": 0, "too_close_to_tell": 2}, "mean_difference": 0.159, "mean_absolute_difference_as_percent_of_the_mean_size": 1.2, "mean_absolute_difference_in_changes_between_members_as_percent_of_their_mean_size": 4.6}, "B2GP-PLYP-D3(BJ) against ωB97M-V": {"on_each_member's_sign": {"agree": 8, "disagree": 0}, "on_each_pair's_order": {"agree": 26, "disagree": 0, "too_close_to_tell": 2}, "mean_difference": 0.0537, "mean_absolute_difference_as_percent_of_the_mean_size": 0.4, "mean_absolute_difference_in_changes_between_members_as_percent_of_their_mean_size": 5.4}, "CCSD(T) against ωB97M-V": {"on_each_member's_sign": {"agree": 8, "disagree": 0}, "on_each_pair's_order": {"agree": 26, "disagree": 0, "too_close_to_tell": 2}, "mean_difference": 0.22, "mean_absolute_difference_as_percent_of_the_mean_size": 1.6, "mean_absolute_difference_in_changes_between_members_as_percent_of_their_mean_size": 4.0}}}, {"quantity": "the threshold at 0 K of dissociative attachment, with the electron on what remains, in eV", "methods_and_checks": ["A threshold is the least energy that an electron has to bring for the parts at rest, with no barrier or resonance calculated, and a negative one means that the step gives out energy. Single points in PySCF, in a triple-zeta basis with diffuse functions (quadruple zeta for CCSD(T)), on ωB97X-D3(BJ) structures, with a shared spin–orbit shift and, unless the value is vertical, zero-point energy. A member may never have been made. Each ion has the lowest form that any start reached. Other isomers weren't searched for, and may lie lower. Thresholds of attachment aren't checked against measurements."], "members": [{"member": "e⁻ + TiCpF2 → TiCpF⁻ + F (X = Cp)", "note": "The doublet of TiCpF⁻ lies too close to its quartet to be sure of its spin.", "ωB97M-V": 5.82, "PBE0-D3(BJ)": 5.52, "r²SCAN-D4": 5.7, "B2GP-PLYP-D3(BJ)": 5.83, "CCSD(T)": 5.87}, {"member": "e⁻ + TiHF2 → TiHF⁻ + F (X = H)", "note": "The quartet of TiHF⁻ lies too close to its doublet to be sure of its spin. In ωB97M-V, TiHF⁻ is a mixture of spins (⟨S²⟩ is 1.05, against 0.75 for a pure doublet), and no energy is corrected for that.", "ωB97M-V": 5.65, "PBE0-D3(BJ)": 5.59, "r²SCAN-D4": 5.81, "B2GP-PLYP-D3(BJ)": 5.82, "CCSD(T)": 5.79}, {"member": "e⁻ + TiMeF2 → TiMeF⁻ + F (X = Me)", "note": "In the reference determinant of CCSD(T), TiMeF⁻ is a mixture of spins (⟨S²⟩ is 1.22, against 0.75 for a pure doublet), which makes CCSD(T) and B2GP-PLYP-D3(BJ) less sure.", "ωB97M-V": 5.68, "PBE0-D3(BJ)": 5.68, "r²SCAN-D4": 5.91, "B2GP-PLYP-D3(BJ)": 5.87, "CCSD(T)": 5.79}, {"member": "e⁻ + TiF3 → TiF2⁻ + F (X = F)", "ωB97M-V": 5.22, "PBE0-D3(BJ)": 5.37, "r²SCAN-D4": 5.62, "B2GP-PLYP-D3(BJ)": 5.32, "CCSD(T)": 5.37}, {"member": "e⁻ + TiF2Cl → TiFCl⁻ + F (X = Cl)", "note": "The methods disagree on the spin of TiFCl⁻: the quartet is lower in PBE0-D3(BJ) and r²SCAN-D4, by up to 0.04 eV. The relaxed TiFCl⁻ is taken as the doublet in every method. In the reference determinant of B2GP-PLYP-D3(BJ), TiFCl⁻ is a mixture of spins (⟨S²⟩ is 0.93, against 0.75 for a pure doublet), which makes B2GP-PLYP-D3(BJ) less sure.", "ωB97M-V": 4.94, "PBE0-D3(BJ)": 5.11, "r²SCAN-D4": 5.38, "B2GP-PLYP-D3(BJ)": 5.14, "CCSD(T)": 5.15}, {"member": "e⁻ + TiF2(NH2) → TiF(NH2)⁻ + F (X = NH2, amido)", "note": "In the reference determinant of CCSD(T), TiF(NH2)⁻ is a mixture of spins (⟨S²⟩ is 0.97, against 0.75 for a pure doublet), which makes CCSD(T) and B2GP-PLYP-D3(BJ) less sure.", "ωB97M-V": 5.76, "PBE0-D3(BJ)": 5.82, "r²SCAN-D4": 6.09, "B2GP-PLYP-D3(BJ)": 5.93, "CCSD(T)": 5.85}, {"member": "e⁻ + TiF2(NMe2) → TiF(NMe2)⁻ + F (X = NMe2, dimethylamido)", "note": "In the reference determinant of CCSD(T), TiF(NMe2)⁻ is a mixture of spins (⟨S²⟩ is 0.99, against 0.75 for a pure doublet), which makes CCSD(T) and B2GP-PLYP-D3(BJ) less sure.", "ωB97M-V": 5.89, "PBE0-D3(BJ)": 5.95, "r²SCAN-D4": 6.2, "B2GP-PLYP-D3(BJ)": 6.12, "CCSD(T)": 6.0}, {"member": "e⁻ + TiF2(OH) → TiF(OH)⁻ + F (X = OH, hydroxo)", "note": "In the reference determinant of B2GP-PLYP-D3(BJ), TiF(OH)⁻ is a mixture of spins (⟨S²⟩ is 1.01, against 0.75 for a pure doublet), which makes B2GP-PLYP-D3(BJ) less sure.", "ωB97M-V": 5.56, "PBE0-D3(BJ)": 5.67, "r²SCAN-D4": 5.94, "B2GP-PLYP-D3(BJ)": 5.69, "CCSD(T)": 5.69}], "agreement": {"margin": 0.05, "all methods": {"on_each_member's_sign": {"agree": 8, "disagree": 0}, "on_each_pair's_order": {"agree": 21, "disagree": 5, "too_close_to_tell": 2}}, "PBE0-D3(BJ) against ωB97M-V": {"on_each_member's_sign": {"agree": 8, "disagree": 0}, "on_each_pair's_order": {"agree": 21, "disagree": 5, "too_close_to_tell": 2}, "mean_difference": 0.0238, "mean_absolute_difference_as_percent_of_the_mean_size": 2.0, "mean_absolute_difference_in_changes_between_members_as_percent_of_their_mean_size": 45.4}, "r²SCAN-D4 against ωB97M-V": {"on_each_member's_sign": {"agree": 8, "disagree": 0}, "on_each_pair's_order": {"agree": 21, "disagree": 5, "too_close_to_tell": 2}, "mean_difference": 0.266, "mean_absolute_difference_as_percent_of_the_mean_size": 5.3, "mean_absolute_difference_in_changes_between_members_as_percent_of_their_mean_size": 54.4}, "B2GP-PLYP-D3(BJ) against ωB97M-V": {"on_each_member's_sign": {"agree": 8, "disagree": 0}, "on_each_pair's_order": {"agree": 24, "disagree": 1, "too_close_to_tell": 3}, "mean_difference": 0.15, "mean_absolute_difference_as_percent_of_the_mean_size": 2.7, "mean_absolute_difference_in_changes_between_members_as_percent_of_their_mean_size": 21.6}, "CCSD(T) against ωB97M-V": {"on_each_member's_sign": {"agree": 8, "disagree": 0}, "on_each_pair's_order": {"agree": 26, "disagree": 0, "too_close_to_tell": 2}, "mean_difference": 0.124, "mean_absolute_difference_as_percent_of_the_mean_size": 2.2, "mean_absolute_difference_in_changes_between_members_as_percent_of_their_mean_size": 14.9}}}]}